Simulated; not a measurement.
{"formula": "Li2AlCrO4", "space_group": "P2/m", "property": "effective masses", "method": {"name": "r²SCAN+U without spin–orbit coupling or phonons, as the bare bands' conductivity masses, averaged over each edge's carriers at 300 K", "program": "The DFT code and BoltzTraP2 26.3.1"}, "notes": ["A carrier's mass is the harmonic mean over directions.", "The distance to the next band is the least at one k-point, among the states within 0.1 eV of the edge.", "The moments are held in their order, which a real crystal may have lost at 300 K. Another order, even of nearly the same energy, can halve or double a heavy mass.", "Values are capped at 50 mₑ. A heavier mass is only rough, and the interpolation's noise can make it far too light.", "These masses can depend strongly on the U, and with the same U two codes differed by a quarter in one of our tests. Real carriers in such a crystal may hop as small polarons, which are left out.", "The remaining notes are on the crystal's structure and ground state.", "In our tests on oxides, the gap in r²SCAN with a U missed measured ones by 0.5 eV on average, and was about as often too wide as too narrow.", "r²SCAN+U can choose the wrong magnetic order, or give one to a crystal that really has none."], "caution": "Some of these results are doubtful; see the notes after them.", "structure": {"cell": {"a": 4.971, "b": 2.838, "c": 5.034, "beta": 109.23}, "sites": [["Li", "1a", 0, 0, 0], ["Li", "1e", 0.5, 0.5, 0], ["Al", "1f", 0, 0.5, 0.5], ["Cr", "1g", 0.5, 0, 0.5], ["O", "2m", 0.2311, 0, 0.718], ["O", "2n", 0.2462, 0.5, 0.277]], "relaxed_in": "r²SCAN+U (U = 1 eV on Cr)", "starting_structure": "a calculated one from the Alexandria database"}, "values": {"electron_mass_mₑ": 3.7, "electron_masses_by_direction_mₑ": {"along b": 1.8, "at 4° from a": 4.4, "at 4° from the normal to the ab plane": "over 50"}, "electron_density_of_states_mass_mₑ": 6.9, "effective_density_of_conduction_states_at_300_K_per_cm3": 4.6e+20, "distance_to_the_next_conduction_band_of_its_spin_eV": 0.2, "hole_mass_mₑ": 4.0, "hole_masses_by_direction_mₑ": {"along b": 2.0, "at 3° from [101]": 4.7, "at 3° from [10−1]": 29}, "hole_density_of_states_mass_mₑ": 6.0, "effective_density_of_valence_states_at_300_K_per_cm3": 3.6e+20, "distance_to_the_next_valence_band_of_its_spin_eV": 0.08}, "ground_state": {"method": "r²SCAN+U", "program": "dft", "energy_above_hull_meV_per_atom": 7, "magnetic_order": "antiferromagnetic"}, "notes_on_the_results": {"notes": ["Electrons: 1.79 mₑ along b, 4.40 at 4° from a and 69 at 4° from the normal to the ab plane, with a harmonic mean of 3.75. Their density-of-states mass, with all bands and valleys, is 6.92 mₑ. At the edge's own wavevector, the next band of its spin lies 0.35 eV higher. Among the states within 0.1 eV of the edge, that vertical distance falls to about 0.20 eV.", "The magnetic cell is twice as large as the crystal's primitive cell. That folds the bands, so the next band can be the same one, brought from another wavevector."], "on_the_method": {"known_error": "We have no test on magnets or on bands as narrow as its electrons' and holes', whose masses depend strongly on the functional and the U, and whose real carriers often hop as small polarons."}}, "run_times": {"this_property": ["r²SCAN+U single point with band energies, 5 runs (16 atoms, 300 k-points, spin-polarised): from 14 s (bands at 82 k-points) to 44 s (bands at 320 k-points) on 16 vCPUs, summing to 2.3 min.", "BoltzTraP2, band interpolation and Boltzmann transport (16 atoms, 12 bands, 472 irreducible k-points): 23 s on 4 vCPUs (Intel Xeon).", "Together these used 38 vCPU-minutes."]}}